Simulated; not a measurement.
{"formula": "C16H28MnN10O10", "space_group": "P-1", "property": "Bader charges", "method": {"name": "r²SCAN+rVV10, with Bader's analysis of the density", "program": "our DFT code", "known_error": "In our tests on over 100 crystals, our DFT code's and VASP's mean charges of an element differed by 0.01 e in the median, and by about 0.3 e at most, in perchlorates, where our DFT code's match a calculation with all the electrons."}, "notes": ["Sites are numbered by element in the order of the structure's list, and are given only where an element's atoms differ by 0.05 e or more.", "A Bader charge is not an oxidation state: in a salt it's usually smaller, and in an alloy it also counts how the atoms share the space.", "Our own script averages the atoms' charges, and gives any maximum of the density on a bond between two like atoms of a non-metal or metalloid to those atoms.", "The remaining notes are on the crystal's structure and ground state.", "Without a U, the gap in r²SCAN+rVV10 of a compound with moments on an open d shell can be several times too narrow.", "r²SCAN+rVV10 can choose the wrong magnetic order, or give one to a crystal that really has none."], "caution": "The crystal's structure or ground state is in some doubt; see the notes after the results.", "structure": {"cell": {"a": 7.55, "b": 9.028, "c": 9.112, "alpha": 95.95, "beta": 106.97, "gamma": 96.16}, "sites": [["Mn", "1a", 0, 0, 0], ["C", "2i", 0.0764, 0.857, 0.3181], ["C", "2i", 0.1411, 0.7887, 0.5867], ["C", "2i", 0.2503, 0.0725, 0.3621], ["C", "2i", 0.2554, 0.6633, 0.6005], ["C", "2i", 0.276, 0.0221, 0.5022], ["C", "2i", 0.3995, 0.6363, 0.7231], ["C", "2i", 0.4366, 0.3171, 0.8613], ["C", "2i", 0.454, 0.6001, 0.2308], ["O", "2i", 0.0084, 0.5378, 0.8173], ["O", "2i", 0.1178, 0.2357, 0.0615], ["O", "2i", 0.257, 0.9622, 0.9463], ["O", "2i", 0.3095, 0.3775, 0.8959], ["O", "2i", 0.4836, 0.1929, 0.8966], ["N", "2i", 0.1253, 0.9685, 0.2476], ["N", "2i", 0.1645, 0.885, 0.4722], ["N", "2i", 0.2121, 0.5411, 0.4897], ["N", "2i", 0.3196, 0.4406, 0.5373], ["N", "2i", 0.4343, 0.4982, 0.6785], ["H", "2i", 0.0213, 0.2435, 0.7369], ["H", "2i", -0.0067, 0.7417, 0.5531], ["H", "2i", 0.0574, 0.4927, 0.2941], ["H", "2i", 0.0556, 0.3147, 0.1018], ["H", "2i", 0.1281, 0.5007, 0.8397], ["H", "2i", 0.1879, 0.2842, 0.9994], ["H", "2i", 0.1751, 0.8591, 0.6986], ["H", "2i", 0.309, 0.1772, 0.3366], ["H", "2i", 0.3373, 0.0516, 0.9362], ["H", "2i", 0.3381, 0.9028, 0.0135], ["H", "2i", 0.3615, 0.0683, 0.6184], ["H", "2i", 0.3258, 0.5348, 0.1509], ["H", "2i", 0.4155, 0.6804, 0.3097], ["H", "2i", 0.4738, 0.7007, 0.8348]], "relaxed_in": "r²SCAN+rVV10", "starting_structure": "a measured one from the Crystallography Open Database"}, "values": {"mean_charges_e": {"Mn": 1.58, "C": 0.65, "O": -1.29, "N": -0.86, "H": 0.34}, "charges_of_unlike_sites_e": {"C1": 1.05, "C2": 0.36, "C3": 0.44, "C4": 0.49, "C5": 0.34, "C6": 0.42, "C7": 1.77, "C8": 0.34, "N1": -1.33, "N2": -1.33, "N3": -0.69, "N4": -0.1, "N5": -0.86, "H1": 0.14, "H2": 0.09, "H3": 0.62, "H4": 0.66, "H5": 0.62, "H6": 0.63, "H7": 0.12, "H8": 0.11, "H9": 0.64, "H10": 0.64, "H11": 0.12, "H12": 0.12, "H13": 0.09, "H14": 0.16}, "mean_basin_volumes_Å3": {"Mn": 10.2, "C": 9.0, "O": 18.1, "N": 12.5, "H": 4.2}}, "ground_state": {"method": "r²SCAN+rVV10", "program": "our DFT code", "energy_above_hull_meV_per_atom": 193, "magnetic_order": "ferromagnetic", "kind_of_order_is_decided_in_this_method": false}, "notes_on_the_results": {"notes": ["The remaining notes are on the crystal's structure and ground state.", "Its volume ends 6% smaller than in the measured structure from which it began. The calculation leaves out thermal and zero-point expansion.", "The magnetic order is undecided, since the lowest states are too close to rank with confidence. The spins lie 7.6 Å or more apart and hardly couple, so they would be paramagnetic at all but the lowest temperatures."]}, "run_times": {"this_property": ["Our DFT code, r²SCAN+rVV10 single point with Bader charges (65 atoms, 72 k-points, spin-polarised): 1.9 min on 16 vCPUs (AMD EPYC)."]}}